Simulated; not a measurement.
{"material": "amorphous SiO₂/largely crystalline HfO₂ with an oxide layer of 50% Ca and 50% Y", "family": "dipole layers between amorphous silica and largely crystalline hafnia", "design": {"dopant": "Ca", "codopant": "Y", "share": 50}, "added_cations_1e14_per_cm2": {"Ca": 3.63, "Y": 3.63}, "method": "Learned potentials made this structure. NEP89 quenched the two films, and PET-MAD relaxed them, and then, with every mass set to 25 u, melted the middle of the stack at 5000 K, held it at 3200 K for 4.5 ps, cooled it to 1400 K in 9 ps and then to 100 K, and relaxed it. r²SCAN at 500 eV (PAW, Γ point, dipole correction) then relaxed it for up to 12 steps, towards 0.12 eV/Å. Atoms tagged 0 stayed where the potentials put them, and those tagged 2 moved as one body. The undoped stacks' and crystalline oxides' values were calculated beforehand in the DFT code, with the same PAW files. A threshold shift is the vacuum step of a blank, which is the same stack with a layer of HfO₂, less this stack's.", "check_against_measurements": "This method missed its check: for six elements, differences between mean shifts were 0.32 V off, where 0.25 was allowed and predicting no change gives 0.44. That supports a large change's direction, and not its size. The other quantities are unchecked. No measured shift was compared for Ca. Measured with Y alone, in other stacks: −0.14 V for 0.1 nm of its oxide, and −0.22 V for 0.7 nm (Zheng et al., IEEE Transactions on Electron Devices, 2022).", "limits": "There is no silicon channel, gate metal or fixed charge, and the layer was put at the interface by hand. The potentials have no explicit long-range electrostatics. PET-MAD's energies favour large dipoles more than r²SCAN's do, so it probably exaggerates differences between layers. The slab's free faces can set its gap. The melt's height is fixed by an assumed volume for each oxide, which the added thickness mostly repeats.", "note": "This is one small glass. Its step scatters from glass to glass by 0.6 to 1.2 V, depending on the layer, so only the mean of many is a prediction. A state's shares are as the DFT code divides it among the atoms, and another division would give other shares.", "zero_of_the_shifts": "The blank only adds HfO₂ to HfO₂, which should shift nothing, yet its vacuum step lies 0.26 ± 0.05 V from that of the stack with no layer, for an unknown cause. So the zero of these shifts is unsure by about that much, and those from the blank were mostly more negative than the measured ones.", "threshold_shift_of_all_cells_V": {"mean": -0.735, "standard_error": 0.08, "cells": 128, "mean_from_the_stack_with_no_layer": -0.47}, "r2SCAN": {"vacuum_step_hafnia_less_silica_eV": -0.89, "slab_gap_eV": 4.41, "highest_filled_state_shares": {"O": 0.95, "Si": 0.0, "Hf": 0.05, "Y": 0.01, "Ca": 0.0}, "lowest_empty_state_shares": {"O": 0.4, "Si": 0.0, "Hf": 0.59, "Y": 0.0, "Ca": 0.0}, "threshold_shift_V": -0.078, "largest_force_left_eV_per_angstrom": 0.103, "dopants": {"Ca": {"effective_coordination_number": 5.37, "oxygen_bond_angstrom": 2.388, "share_of_its_oxygens_on_Si": 0.46, "share_of_its_oxygens_on_Hf": 0.67}, "Y": {"effective_coordination_number": 4.91, "oxygen_bond_angstrom": 2.22, "share_of_its_oxygens_on_Si": 0.33, "share_of_its_oxygens_on_Hf": 0.67}}, "Si_O_Si_bridges": 43, "oxygens_on_one_Si": 10, "O_O_bonds": 0}, "structure_from_the_learned_potentials": {"cell_angstrom": [10.5, 10.5, 29.0], "elements": "O O O Si O O Si O O Si Si Si O O Si Si O Si O Si O Si Si Si O O Si O Si O O O Si Si O O Si O O Si O O Si O O O O O O O O O O Si O Si Si O O Si O O O O O O O O Si O O O O Hf Hf O O O O O O O O Hf Hf O O Hf O O O Hf O O O O Hf Hf O O O O Hf O Hf O O O Hf O Hf Hf O O O O O Hf Hf Hf O O O Hf Hf O O Hf O Hf O O O Hf O Hf O O O O Hf O Hf O O Y Y O O O Ca O O O O Y Ca Ca Y O Ca O", "tags": "011011110011110001000010000011011101011110111101000011001110011110001010212112212221211212111111112222111222212212111221122122111222221121122211111111111111111111", "positions_angstrom": [[9.99, 1.163, 5.424], [7.233, 1.248, 11.028], [3.396, 9.171, 12.929], [6.334, 0.602, 7.214], [10.246, 8.196, 9.404], [5.121, 5.216, 12.149], [7.482, 3.191, 14.503], [0.627, 9.89, 11.109], [8.33, 4.993, 7.916], [7.31, 4.896, 9.181], [0.227, 1.767, 9.3], [4.373, 8.588, 9.914], [8.359, 9.445, 10.63], [0.596, 2.714, 10.573], [10.016, 8.405, 7.805], [2.273, 7.023, 7.034], [2.165, 5.665, 6.136], [5.876, 6.503, 11.371], [5.89, 4.426, 8.5], [10.462, 2.546, 6.213], [2.137, 4.033, 8.205], [7.879, 7.685, 5.991], [4.254, 4.037, 11.378], [8.198, 4.75, 6.3], [9.816, 9.944, 7.304], [5.176, 10.099, 6.662], [4.969, 8.501, 6.884], [7.59, 0.715, 6.195], [6.969, 2.794, 11.38], [6.93, 6.151, 10.154], [8.616, 7.689, 7.428], [5.345, 2.871, 11.232], [1.274, 3.854, 11.552], [9.851, 8.816, 10.86], [2.608, 6.528, 8.559], [7.726, 3.718, 10.247], [9.007, 10.452, 5.979], [2.848, 3.521, 11.988], [3.873, 4.706, 9.972], [7.922, 0.33, 9.908], [2.888, 0.584, 11.484], [3.49, 7.952, 6.439], [3.465, 8.66, 14.515], [9.837, 8.105, 12.286], [9.326, 1.048, 9.606], [5.167, 0.597, 13.216], [8.546, 9.016, 5.227], [6.006, 3.738, 15.029], [6.987, 0.029, 8.579], [0.841, 7.789, 7.083], [8.214, 6.169, 5.457], [1.482, 3.083, 5.852], [4.578, 7.257, 10.777], [4.259, 10.364, 12.157], [6.249, 7.796, 6.146], [5.566, 3.624, 7.101], [2.466, 5.14, 9.343], [6.572, 7.25, 12.59], [1.518, 0.774, 9.149], [2.477, 4.132, 6.62], [10.492, 2.224, 7.796], [0.495, 4.077, 12.922], [5.031, 9.779, 10.825], [2.814, 9.053, 9.742], [3.049, 7.112, 14.478], [5.664, 2.043, 7.414], [4.088, 3.887, 6.473], [4.992, 8.235, 8.473], [2.012, 10.322, 10.326], [6.736, 4.058, 6.053], [1.37, 5.148, 10.537], [9.41, 3.754, 5.87], [3.559, 0.291, 21.759], [6.658, 0.159, 19.431], [2.146, 5.548, 22.244], [2.757, 7.442, 17.955], [2.284, 9.114, 20.208], [8.767, 2.05, 23.724], [8.769, 9.045, 23.725], [4.668, 5.841, 19.602], [1.031, 0.299, 21.959], [6.282, 3.8, 21.959], [0.709, 9.049, 23.771], [8.926, 5.704, 16.366], [10.063, 0.298, 23.351], [2.513, 2.166, 20.138], [2.306, 9.609, 15.196], [2.147, 9.048, 22.244], [4.636, 5.626, 16.434], [8.768, 5.55, 23.726], [10.11, 2.719, 19.117], [8.48, 3.801, 19.628], [3.88, 1.514, 16.123], [8.03, 4.249, 17.68], [9.939, 5.471, 19.231], [7.572, 1.701, 15.109], [1.836, 0.828, 16.297], [4.335, 3.496, 16.314], [8.81, 7.293, 21.767], [3.517, 9.046, 23.717], [8.811, 0.294, 21.768], [0.708, 2.049, 23.772], [9.002, 9.081, 16.824], [7.551, 2.001, 20.074], [0.874, 4.162, 18.476], [6.283, 0.301, 21.959], [3.558, 3.795, 21.761], [1.03, 3.798, 21.956], [4.81, 7.298, 23.346], [2.113, 5.106, 19.987], [7.399, 9.049, 22.252], [2.145, 2.049, 22.244], [7.525, 8.927, 20.162], [5.956, 2.048, 23.772], [9.866, 8.701, 18.743], [10.319, 0.024, 16.6], [4.873, 9.254, 19.331], [4.81, 0.297, 23.344], [10.063, 3.798, 23.35], [0.816, 3.505, 14.862], [4.932, 8.786, 15.131], [1.032, 7.298, 21.958], [6.284, 7.3, 21.961], [3.797, 3.934, 19.61], [4.81, 3.798, 23.345], [5.957, 5.548, 23.773], [0.442, 5.108, 16.59], [3.662, 7.65, 19.595], [7.979, 7.079, 17.744], [7.397, 2.049, 22.251], [3.516, 2.046, 23.714], [3.517, 5.55, 23.716], [0.71, 5.547, 23.771], [10.063, 7.297, 23.35], [1.134, 1.6, 14.42], [8.84, 7.26, 19.613], [3.56, 7.294, 21.759], [5.272, 3.658, 18.144], [7.787, 9.376, 15.187], [8.808, 3.797, 21.768], [7.398, 5.549, 22.253], [5.957, 9.05, 23.772], [3.432, 0.355, 19.628], [2.082, 0.341, 18.19], [7.513, 6.145, 15.086], [2.487, 6.179, 16.312], [5.935, 0.221, 15.215], [2.805, 4.001, 17.815], [7.478, 5.576, 20.108], [7.593, 0.057, 17.707], [0.212, 0.146, 19.512], [5.067, 1.347, 19.288], [0.784, 2.591, 16.771], [9.731, 7.519, 15.709], [8.946, 3.855, 15.095], [6.144, 5.649, 18.019], [8.996, 1.951, 16.856], [1.155, 10.18, 13.312], [8.29, 7.783, 13.846], [7.484, 3.223, 12.856], [5.348, 6.124, 14.371], [2.69, 4.117, 15.147]]}, "structure_after_r2SCAN": {"cell_angstrom": [10.5, 10.5, 29.0], "elements": "O O O Si O O Si O O Si Si Si O O Si Si O Si O Si O Si Si Si O O Si O Si O O O Si Si O O Si O O Si O O Si O O O O O O O O O O Si O Si Si O O Si O O O O O O O O Si O O O O Hf Hf O O O O O O O O Hf Hf O O Hf O O O Hf O O O O Hf Hf O O O O Hf O Hf O O O Hf O Hf Hf O O O O O Hf Hf Hf O O O Hf Hf O O Hf O Hf O O O Hf O Hf O O O O Hf O Hf O O Y Y O O O Ca O O O O Y Ca Ca Y O Ca O", "tags": "011011110011110001000010000011011101011110111101000011001110011110001010212112212221211212111111112222111222212212111221122122111222221121122211111111111111111111", "positions_angstrom": [[9.99, 1.163, 5.424], [7.234, 1.164, 11.0], [3.315, 8.956, 12.836], [6.334, 0.602, 7.214], [10.27, 8.128, 9.378], [5.14, 5.085, 12.076], [7.434, 2.784, 14.389], [0.612, 9.844, 11.077], [8.33, 4.993, 7.916], [7.31, 4.896, 9.181], [0.234, 1.722, 9.282], [4.345, 8.518, 9.912], [8.38, 9.374, 10.582], [0.583, 2.693, 10.524], [10.016, 8.405, 7.805], [2.273, 7.023, 7.034], [2.165, 5.665, 6.136], [5.835, 6.423, 11.342], [5.89, 4.426, 8.5], [10.462, 2.546, 6.213], [2.137, 4.033, 8.205], [7.879, 7.685, 5.991], [4.24, 3.934, 11.302], [8.198, 4.75, 6.3], [9.816, 9.944, 7.304], [5.176, 10.099, 6.662], [4.969, 8.501, 6.884], [7.59, 0.715, 6.195], [6.933, 2.707, 11.302], [6.943, 6.144, 10.15], [8.616, 7.689, 7.428], [5.311, 2.755, 11.127], [1.27, 3.796, 11.52], [9.867, 8.758, 10.811], [2.608, 6.528, 8.559], [7.695, 3.679, 10.216], [9.007, 10.452, 5.979], [2.838, 3.443, 11.93], [3.859, 4.658, 9.93], [7.94, 0.27, 9.887], [2.912, 0.506, 11.475], [3.49, 7.952, 6.439], [3.394, 8.286, 14.359], [9.887, 8.002, 12.218], [9.343, 0.989, 9.586], [5.107, 0.365, 13.268], [8.546, 9.016, 5.227], [5.976, 3.27, 14.977], [6.987, 0.029, 8.579], [0.841, 7.789, 7.083], [8.214, 6.169, 5.457], [1.482, 3.083, 5.852], [4.533, 7.152, 10.733], [4.202, 10.203, 12.17], [6.249, 7.796, 6.146], [5.566, 3.624, 7.101], [2.453, 5.136, 9.342], [6.517, 7.137, 12.582], [1.527, 0.736, 9.144], [2.477, 4.132, 6.62], [10.492, 2.224, 7.796], [0.465, 3.934, 12.886], [5.029, 9.66, 10.848], [2.796, 9.004, 9.729], [3.027, 6.726, 14.237], [5.664, 2.043, 7.414], [4.088, 3.887, 6.473], [4.992, 8.235, 8.473], [2.017, 10.284, 10.332], [6.736, 4.058, 6.053], [1.368, 5.128, 10.548], [9.41, 3.754, 5.87], [3.444, -0.304, 21.542], [6.515, -0.411, 19.218], [2.031, 4.952, 22.027], [2.567, 6.842, 17.78], [2.169, 8.529, 19.996], [8.652, 1.454, 23.507], [8.654, 8.45, 23.508], [4.55, 5.266, 19.405], [0.916, -0.297, 21.742], [6.167, 3.204, 21.742], [0.594, 8.453, 23.554], [8.884, 5.198, 16.233], [9.948, -0.298, 23.134], [2.364, 1.575, 19.926], [2.191, 9.118, 15.107], [2.032, 8.452, 22.028], [4.53, 5.162, 16.271], [8.653, 4.954, 23.51], [10.016, 2.185, 18.932], [8.371, 3.216, 19.417], [3.762, 1.043, 16.01], [7.934, 3.708, 17.488], [9.835, 4.953, 18.98], [7.576, 1.244, 14.847], [1.783, 0.376, 16.156], [4.233, 3.021, 16.124], [8.696, 6.697, 21.55], [3.402, 8.45, 23.5], [8.696, -0.302, 21.551], [0.594, 1.453, 23.555], [8.93, 8.571, 16.683], [7.456, 1.409, 19.845], [0.8, 3.635, 18.298], [6.168, -0.295, 21.742], [3.443, 3.2, 21.544], [0.915, 3.202, 21.739], [4.696, 6.702, 23.129], [2.012, 4.53, 19.812], [7.284, 8.453, 22.035], [2.03, 1.453, 22.027], [7.382, 8.352, 19.94], [5.842, 1.453, 23.556], [9.737, 8.2, 18.601], [10.209, -0.474, 16.426], [4.74, 8.677, 19.086], [4.695, -0.299, 23.128], [9.948, 3.202, 23.133], [0.718, 3.048, 14.721], [4.846, 8.39, 15.021], [0.917, 6.702, 21.741], [6.169, 6.704, 21.744], [3.718, 3.348, 19.406], [4.696, 3.202, 23.128], [5.842, 4.952, 23.556], [0.39, 4.604, 16.39], [3.522, 7.068, 19.381], [7.869, 6.552, 17.555], [7.282, 1.454, 22.034], [3.401, 1.45, 23.498], [3.403, 4.954, 23.499], [0.596, 4.951, 23.554], [9.948, 6.702, 23.133], [1.0, 1.144, 14.273], [8.735, 6.71, 19.419], [3.445, 6.698, 21.543], [5.194, 3.108, 17.952], [7.76, 8.854, 15.016], [8.693, 3.201, 21.551], [7.283, 4.953, 22.036], [5.842, 8.455, 23.555], [3.308, -0.227, 19.426], [1.949, -0.221, 18.006], [7.546, 5.638, 14.872], [2.385, 5.727, 16.04], [5.988, -0.257, 15.164], [2.731, 3.469, 17.635], [7.379, 5.0, 19.896], [7.408, -0.466, 17.456], [0.092, -0.344, 19.351], [4.938, 0.802, 19.148], [0.703, 2.102, 16.631], [9.72, 7.03, 15.591], [8.92, 3.364, 14.994], [6.059, 5.094, 17.858], [8.936, 1.439, 16.651], [0.906, 9.645, 13.318], [8.37, 7.31, 13.707], [7.441, 3.085, 12.783], [5.357, 5.868, 14.32], [2.6, 3.64, 14.986]]}, "run_times": ["melt and quench of 2 cells with the learned potential PET-MAD, 64 runs (162 atoms): 2,284 to 5,014 s each on 4 vCPUs (AMD EPYC, Intel Xeon).", "r²SCAN relaxation, 128 runs (162 atoms): 101 to 951 s each on 16 vCPUs (AMD EPYC, Intel Xeon).", "HSE06 single point, 4 runs (162 atoms): 421 to 576 s each on 16 vCPUs (AMD EPYC)."]}